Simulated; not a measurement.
{"formula": "Pd8AuAl2", "space_group": "Immm", "property": "Mössbauer parameters", "of": {"nucleus": "197Au"}, "method": {"name": "r²SCAN", "program": "dft", "known_error": "Those of linear gold(I) were 11 to 38% too small, and those of square-planar gold(III) up to 1.9 mm/s off, most of all where the measured one is near zero."}, "notes": ["Spin–orbit coupling is left out, which can move the gradients at and beside Au. In our tests it moved some heavy elements' by next to nothing, and Bi's in Bi₂Se₃ by over half.", "Where the asymmetry is near 1, the signs and Vzz's axis say little."], "values": {"sites": {"Au": {"isomer_shift_mm_per_s": null, "quadrupole_splitting_mm_per_s": 0.35, "Vzz_1e21_V_per_m2": 2.94, "asymmetry": 0.88, "Vzz_axis": "along b"}}}, "structure": {"cell": {"a": 4.043, "b": 6.89, "c": 12.027}, "sites": [["Pd", "4g", 0, 0.3065, 0], ["Pd", "4i", 0, 0, 0.1534], ["Pd", "8l", 0, 0.2167, 0.3399], ["Au", "2b", 0, 0.5, 0.5], ["Al", "4j", 0.5, 0, 0.3054]], "relaxed_in": "r²SCAN", "starting_structure": "a calculated one from the Alexandria database"}, "ground_state": {"method": "r²SCAN", "program": "dft", "energy_above_hull_meV_per_atom": 31, "magnetic_order": "none"}, "notes_on_the_results": {"notes": ["The parameters are for atoms at rest. Velocities are for the γ ray of 77.3 keV. The splitting has the sign of eQVzz, for the ground level's tabulated quadrupole moment Q of +547 mb (Stone, IAEA, INDC(NDS)-0833, 2021).", "At Au the isomer shift comes out as +1.95 mm/s.", "By Löwdin's projections in the DFT code, Au's d orbitals hold 9.68 electrons, and dxy + dx²−y² − (dxz + dyz)/2 − dz² is +0.02, with z along the axis of Vzz. These counts move charge from anions to cations, so they compare only between sites with like neighbours, and to about 0.03 electron. A positive imbalance makes Vzz more positive, but uneven p orbitals, which aren't counted, often outweigh it.", "The isomer shift is against a source in Pt, from the density at the nucleus by a straight line that is fitted to the measured shifts of 12 sites. It misses those by nearly a fifth of their range, so the shift isn't given as a value.", "The remaining notes are on the crystal's structure and ground state.", "Another structure of this formula, one from Alexandria in space group C2/m, lies 31 meV per atom below the crystal."]}, "run_times": {"this_property": ["r²SCAN single point with electric field gradients (11 atoms, 1,152 k-points): 43 s on 4 vCPUs (Intel Xeon).", "r²SCAN single point with electric field gradients on a coarser k-mesh as a check (11 atoms, 480 k-points): 58 s on 4 vCPUs (Intel Xeon).", "r²SCAN single point (11 atoms, 480 k-points): 53 s on 4 vCPUs (Intel Xeon).", "Together these used 10 vCPU-minutes."]}}